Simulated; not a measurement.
{"material": "Ru(0001) on B-ended VB₂(0001) (aluminium diboride structure)", "family": "metal films on borides", "design": {"metal": "Ru(0001)", "substrate": "VB2(0001):B"}, "interface": "Ru(0001) on B-ended VB₂(0001) (aluminium diboride structure)", "metal_structure": "hcp", "model": "A clean film on a clean face, at 0 K. It is strained to a common cell with at least six of its atoms to a layer, and never to a smaller one or a multiple of that, even where the two lattices match, so it usually meets the face at many different sites. The work of adhesion is the work to part them, or twice the metal's surface energy if that is less. The contact angle follows from it by the Young–Dupré equation.", "method": "r²SCAN+rVV10 with PAW at 450 eV, in the DFT code. The learned potential PET-MAD searched for the face's reconstruction and the film's placing, and DFT relaxed the lowest that it found, with the ceramic's lower half held and the film's outer layers rigid. There is no dipole correction. Each material's crystal and surface energy, and an insulator's band edges, were calculated once beforehand, and aren't among this design's timed runs.", "check_against_measurements": {"summary": "The work of adhesion was compared with published wetting, mostly read at second hand (Samsonov 1973, Passerone 2006 and 2007, and others). Nearly all is of liquid drops, whose works were divided by 0.78, the median ratio of the liquids' measured tensions to the calculated surface energies. On 18 pairs, changes were 1.21 J/m² off, against 1.36 for predicting none. All 18 were calculated to wet fully, though 13 were measured at over 90°, perhaps on oxidised faces. Each value is then twice the metal's surface energy, whatever the substrate. With one disputed pair, Cu on TiB₂, the method is no better than predicting no change. The height is unchecked. Those pairs are all on TiB₂, ZrB₂ and HfB₂, so the other borides are unchecked, as are films of Sb, Bi and compounds.", "properties": {"work of adhesion": {"bar": "missed, with an error in a change of 1.21 J/m² where at most 0.45 was allowed, and 55% of signs right where 80% were needed", "least_change_taken_as_resolved": "1.3 J/m²"}}}, "work_of_adhesion_J_per_m2": 4.98, "work_to_part_J_per_m2": 4.98, "work_to_part_before_sides_relax_J_per_m2": 5.46, "work_to_part_by_PET_MAD_J_per_m2": 3.99, "given_back_as_sides_relax_J_per_m2": {"film": 0.35, "ceramic": 0.13}, "contact_angle_degrees": 58, "metal_surface_energy_J_per_m2": 3.24, "ceramic_surface_energy_mean_of_both_faces_J_per_m2": 3.79, "first_layer_above_highest_ceramic_atom_angstrom": 1.9, "first_layer_to_nearest_ceramic_atom": {"Ru–B": {"least_angstrom": 2.12, "mean_angstrom": 2.22, "film_atoms": 9, "film_atoms_near_the_least": 9, "near_means_within_angstrom": 0.35}, "Ru–V": {"least_angstrom": 3.01, "mean_angstrom": 3.69, "film_atoms": 9, "film_atoms_near_the_least": 1, "near_means_within_angstrom": 0.35}}, "in_the_top_angstrom_of_a_cell_of_the_bare_face": "2 B", "area_angstrom2": 54.0, "film_principal_strains": [-0.0239, -0.0239], "angle_as_laid_between_film_shortest_in_plane_bond_and_face_shortest_repeat_degrees": 19.1, "k_mesh": [4, 4, 1], "structure_relaxed_by_PET_MAD": {"cell_angstrom": [[-7.459, 2.584, 0.0], [-5.967, -5.167, 0.0], [0.0, 0.0, 26.85]], "elements": ["B", "B", "B", "B", "B", "B", "B", "B", "B", "B", "B", "B", "B", "B", "V", "V", "V", "V", "V", "V", "V", "B", "B", "B", "B", "B", "B", "B", "B", "B", "B", "B", "B", "B", "B", "V", "V", "V", "V", "V", "V", "V", "B", "B", "B", "B", "B", "B", "B", "B", "B", "B", "B", "B", "B", "B", "V", "V", "V", "V", "V", "V", "V", "Ru", "Ru", "Ru", "Ru", "Ru", "Ru", "Ru", "Ru", "Ru", "Ru", "Ru", "Ru", "Ru", "Ru", "Ru", "Ru", "Ru", "Ru", "Ru", "Ru", "Ru", "Ru", "Ru", "Ru", "Ru", "Ru", "Ru", "Ru", "Ru", "Ru", "Ru", "Ru", "Ru", "Ru", "Ru", "Ru"], "positions_angstrom": [[-4.517, 0.876, 12.956], [-8.97, -1.684, 12.902], [-7.482, -4.343, 12.9], [-5.922, -1.725, 12.903], [-11.923, -1.769, 12.959], [-2.983, -1.724, 12.708], [-7.423, 0.891, 12.959], [-8.989, -3.442, 12.893], [-7.435, -0.829, 12.894], [-5.948, -3.483, 12.893], [-4.422, -0.872, 12.983], [-10.457, -0.814, 12.979], [-1.526, -0.899, 12.979], [-5.966, 1.721, 12.714], [-10.432, -2.592, 11.361], [-8.952, -0.011, 11.362], [-7.458, -2.584, 11.374], [-5.979, -0.003, 11.361], [-4.486, -2.576, 11.362], [-2.971, 0.006, 11.361], [-7.456, 2.598, 11.36], [-4.475, 0.863, 9.872], [-8.949, -1.725, 9.867], [-7.456, -4.303, 9.866], [-5.97, -1.721, 9.867], [-11.935, -1.722, 9.872], [-2.984, -1.722, 9.855], [-7.458, 0.862, 9.873], [-8.947, -3.445, 9.866], [-7.461, -0.864, 9.867], [-5.968, -3.441, 9.866], [-4.475, -0.861, 9.874], [-10.441, -0.86, 9.873], [-1.492, -0.86, 9.873], [-5.967, 1.723, 9.855], [-10.442, -2.584, 8.37], [-8.95, -0.0, 8.37], [-7.459, -2.584, 8.37], [-5.967, 0.0, 8.37], [-4.475, -2.584, 8.37], [-2.983, 0.0, 8.37], [0.0, 0.0, 8.37], [-4.477, 0.862, 6.822], [-8.952, -1.722, 6.822], [-7.46, -4.306, 6.822], [-5.968, -1.722, 6.822], [-11.935, -1.722, 6.822], [-2.985, -1.722, 6.822], [-7.46, 0.862, 6.822], [-8.952, -3.444, 6.821], [-7.46, -0.861, 6.821], [-5.968, -3.444, 6.821], [-4.476, -0.861, 6.821], [-10.443, -0.861, 6.821], [-1.493, -0.861, 6.821], [-5.968, 1.723, 6.821], [-10.444, -2.583, 5.5], [-8.952, 0.001, 5.5], [-7.461, -2.583, 5.5], [-5.969, 0.001, 5.5], [-4.477, -2.583, 5.5], [-2.985, 0.001, 5.5], [-5.969, -5.167, 5.5], [-16.926, -1.712, 14.949], [-14.916, -0.001, 14.3], [-18.886, -3.459, 14.961], [-14.429, -2.587, 14.957], [-12.43, -0.888, 14.951], [-16.406, -4.307, 14.816], [-19.39, -0.862, 14.825], [-17.395, 0.872, 14.958], [-21.355, -2.573, 14.952], [-17.396, -3.174, 17.059], [-15.398, -1.416, 17.055], [-13.446, 0.287, 17.058], [-14.928, -4.015, 17.059], [-12.915, -2.29, 17.046], [-10.925, -0.565, 17.059], [-19.898, -2.294, 17.047], [-17.894, -0.587, 17.045], [-15.898, 1.125, 17.057], [-16.901, -1.723, 19.222], [-14.912, -0.001, 19.222], [-18.89, -3.446, 19.222], [-14.415, -2.585, 19.222], [-12.426, -0.862, 19.222], [-16.404, -4.307, 19.222], [-19.388, -0.862, 19.222], [-17.399, 0.86, 19.222], [-21.376, -2.585, 19.222], [-17.399, -3.159, 21.35], [-15.41, -1.436, 21.35], [-13.421, 0.286, 21.35], [-14.912, -4.02, 21.35], [-12.924, -2.298, 21.35], [-10.934, -0.575, 21.35], [-19.885, -2.298, 21.35], [-17.896, -0.575, 21.35], [-15.907, 1.147, 21.35]]}, "structure_relaxed_by_DFT": {"cell_angstrom": [[-7.459, 2.584, 0.0], [-5.967, -5.167, 0.0], [0.0, 0.0, 26.85]], "elements": ["B", "B", "B", "B", "B", "B", "B", "B", "B", "B", "B", "B", "B", "B", "V", "V", "V", "V", "V", "V", "V", "B", "B", "B", "B", "B", "B", "B", "B", "B", "B", "B", "B", "B", "B", "V", "V", "V", "V", "V", "V", "V", "B", "B", "B", "B", "B", "B", "B", "B", "B", "B", "B", "B", "B", "B", "V", "V", "V", "V", "V", "V", "V", "Ru", "Ru", "Ru", "Ru", "Ru", "Ru", "Ru", "Ru", "Ru", "Ru", "Ru", "Ru", "Ru", "Ru", "Ru", "Ru", "Ru", "Ru", "Ru", "Ru", "Ru", "Ru", "Ru", "Ru", "Ru", "Ru", "Ru", "Ru", "Ru", "Ru", "Ru", "Ru", "Ru", "Ru", "Ru", "Ru"], "positions_angstrom": [[-4.511, 0.868, 12.946], [-8.966, -1.688, 12.903], [-7.48, -4.337, 12.903], [-5.929, -1.726, 12.904], [-11.922, -1.757, 12.946], [-2.984, -1.723, 12.729], [-7.435, 0.889, 12.946], [-8.987, -3.44, 12.9], [-7.436, -0.832, 12.9], [-5.953, -3.479, 12.899], [-4.435, -0.866, 12.96], [-10.459, -0.824, 12.961], [-1.516, -0.894, 12.959], [-5.967, 1.722, 12.736], [-10.424, -2.596, 11.358], [-8.952, -0.021, 11.357], [-7.459, -2.584, 11.369], [-5.986, -0.009, 11.358], [-4.492, -2.571, 11.357], [-2.964, 0.008, 11.356], [-7.458, 2.604, 11.358], [-4.474, 0.863, 9.872], [-8.948, -1.726, 9.863], [-7.457, -4.302, 9.863], [-5.971, -1.723, 9.863], [-11.936, -1.722, 9.872], [-2.983, -1.722, 9.858], [-7.458, 0.859, 9.872], [-8.946, -3.444, 9.864], [-7.46, -0.865, 9.864], [-5.97, -3.441, 9.864], [-4.476, -0.863, 9.87], [-10.44, -0.862, 9.87], [-1.492, -0.86, 9.87], [-5.967, 1.722, 9.86], [-10.442, -2.584, 8.37], [-8.95, 0.0, 8.37], [-7.459, -2.584, 8.37], [-5.967, 0.0, 8.37], [-4.475, -2.584, 8.37], [-2.983, 0.0, 8.37], [0.0, 0.0, 8.37], [-4.477, 0.862, 6.822], [-8.952, -1.722, 6.822], [-7.46, -4.306, 6.822], [-5.968, -1.722, 6.822], [-11.935, -1.722, 6.822], [-2.985, -1.722, 6.822], [-7.46, 0.862, 6.822], [-8.952, -3.444, 6.821], [-7.46, -0.861, 6.821], [-5.968, -3.444, 6.821], [-4.476, -0.861, 6.821], [-10.443, -0.861, 6.821], [-1.493, -0.861, 6.821], [-5.968, 1.723, 6.821], [-10.444, -2.583, 5.5], [-8.952, 0.001, 5.5], [-7.461, -2.583, 5.5], [-5.969, 0.001, 5.5], [-4.477, -2.583, 5.5], [-2.985, 0.001, 5.5], [-5.969, -5.167, 5.5], [-16.935, -1.711, 14.945], [-14.916, 0.0, 14.375], [-18.885, -3.452, 14.947], [-14.431, -2.589, 14.945], [-12.424, -0.892, 14.944], [-16.409, -4.306, 14.848], [-19.389, -0.861, 14.868], [-17.401, 0.872, 14.947], [-21.357, -2.562, 14.946], [-17.406, -3.16, 17.054], [-15.4, -1.422, 17.039], [-13.444, 0.293, 17.043], [-14.918, -4.015, 17.054], [-12.922, -2.284, 17.06], [-10.937, -0.575, 17.053], [-19.905, -2.297, 17.06], [-17.892, -0.586, 17.062], [-15.907, 1.129, 17.04], [-16.908, -1.723, 19.188], [-14.919, -0.0, 19.188], [-18.897, -3.445, 19.188], [-14.422, -2.584, 19.188], [-12.433, -0.861, 19.188], [-16.411, -4.306, 19.188], [-19.394, -0.861, 19.188], [-17.405, 0.861, 19.188], [-21.383, -2.584, 19.188], [-17.405, -3.158, 21.315], [-15.416, -1.436, 21.315], [-13.427, 0.287, 21.315], [-14.919, -4.019, 21.315], [-12.93, -2.297, 21.315], [-10.941, -0.574, 21.315], [-19.891, -2.297, 21.315], [-17.902, -0.574, 21.315], [-15.913, 1.148, 21.315]]}, "run_times": ["search of a film's placings with PET-MAD (99 atoms): 53 s on 16 vCPUs (Intel Xeon).", "r²SCAN+rVV10 relaxation of a slab, 5 runs (36 to 99 atoms): 38 to 328 s each on 16 vCPUs (AMD EPYC, Intel Xeon)."]}